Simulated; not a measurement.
{"formula": "KCrSnO4", "space_group": "Pm", "property": "relaxed structure and formation energy", "method": {"name": "r²SCAN+U (U = 1 eV on Cr)", "program": "dft", "known_error": "On oxides and halides with a U in our tests, it missed measured formation enthalpies by 0.03 eV per atom and volumes by 1% on average. Its competing phases and elements may have used any of our builds. Put on one zero, their energies agreed within 0.13 meV per atom in nine of ten, but about one magnetic run in fifty ended in another state."}, "notes": ["A learned potential took the relaxation's first steps, and DFT finished it. No distortion of lower symmetry was looked for, except any that an order of spins or orbitals brings, so the crystal may be unstable against one.", "The values with spin–orbit coupling rest on a further run, with no atom moved and the spins started along c. All the others leave it out.", "The hull is built from a list of measured and predicted phases of these elements, in the same method. Most of those were relaxed by a learned potential and then loosely by DFT, which in a few left the potential's cell as it was.", "The energies of the metals with a U, and of O₂, F₂ and Cl₂, each have a shift that is fitted to measured formation enthalpies.", "A label such as O1 counts that element's sites, in the structure's order.", "The formation energy is relative to bcc K, Cr's fitted energy, grey Sn and O₂'s fitted energy.", "Our list of phases has no other structure of this formula, so none was compared.", "Its gap is called direct or indirect in the zone of the magnetic cell, which is twice as large as the crystal's primitive cell and folds its bands.", "In our tests on oxides, the gap in r²SCAN with a U missed measured ones by 0.5 eV on average, and was about as often too wide as too narrow.", "r²SCAN+U can choose the wrong magnetic order, or give one to a crystal that really has none."], "values": {"formation_energy_eV_per_atom": -2.093, "energy_above_hull_meV_per_atom": 19, "band_gap_eV": 3.03, "gap_is_direct": false, "least_direct_gap_eV": 3.15, "density_g_per_cm3": 4.4, "volume_Å3_per_atom": 14.78, "magnetic_order": "antiferromagnetic", "kind_of_order_is_decided_in_this_method": true, "net_moment_μB_per_formula_unit": 0.0, "formation_energy_with_spin_orbit_eV_per_atom": -2.089, "band_gap_with_spin_orbit_eV": 3.03, "dimensions_of_bonding": 3, "is_polar": true, "nearest_neighbours_Å": {"Cr–O": 2.01, "Sn–O": 2.05, "K–O": 2.73}, "neighbours": {"K": "6 O at 2.73 to 2.84 Å [distorted KO₆ trigonal prism]", "Cr": "6 O (1 at 2.01, 3 at 2.03 and 2 at 2.04 Å) [CrO₆ octahedron, angles 80 to 100°]", "Sn": "6 O (1 at 2.05, 3 at 2.08 and 2 at 2.09 Å) [SnO₆ octahedron, angles 82 to 101°]", "O1 and O2": "1 Cr at 2.01 to 2.03 Å, 2 Sn at 2.08 to 2.09 Å and 1 K at 2.74 to 2.84 Å", "O3 and O4": "2 Cr at 2.03 to 2.04 Å, 1 Sn at 2.05 to 2.08 Å and 2 K at 2.73 to 2.76 Å"}, "shortest_distances_of_other_pairs_Å": {"Cr–Sn": 3.06, "K–K": 3.11, "Cr–Cr": 3.11, "Sn–Sn": 3.11, "K–Cr": 3.22, "K–Sn": 3.71}, "lowest_mixture_of_other_formulas": [{"formula": "K2Sn3O7", "space_group": "Pnma", "share_of_atoms": 0.429, "formation_energy_eV_per_atom": -1.972, "structure_is_from": "the Materials Project"}, {"formula": "K2Cr2SnO6", "space_group": "C2/m", "share_of_atoms": 0.393, "formation_energy_eV_per_atom": -2.144, "structure_is_by_analogy": true}, {"formula": "Cr2O3", "space_group": "R-3c", "share_of_atoms": 0.179, "formation_energy_eV_per_atom": -2.375, "structure_is_from": "the Materials Project"}], "energy_above_that_mixture_meV_per_atom": 19}, "structure": {"cell": {"a": 5.266, "b": 3.113, "c": 6.531, "beta": 104.96}, "sites": [["K", "1a", 0, 0, 0], ["Cr", "1a", 0.15, 0, 0.5098], ["Sn", "1b", 0.6435, 0.5, 0.4911], ["O", "1a", 0.5334, 0, 0.6635], ["O", "1a", 0.7725, 0, 0.3323], ["O", "1b", 0.035, 0.5, 0.6645], ["O", "1b", 0.2488, 0.5, 0.3427]], "relaxed_in": "r²SCAN+U (U = 1 eV on Cr)", "before_relaxation": {"source": "a calculated one, made by putting other elements into a structure from the Materials Project or the Crystallography Open Database and relaxing it with the learned potential PET-OMat", "space_group": "Pm", "cell": {"a": 5.322, "b": 3.17, "c": 6.67, "beta": 105.66}, "sites": [["K", "1a", 0, 0, 0], ["Cr", "1a", 0.1499, 0, 0.5118], ["Sn", "1b", 0.643, 0.5, 0.4917], ["O", "1a", 0.5369, 0, 0.665], ["O", "1a", 0.7686, 0, 0.3328], ["O", "1b", 0.0375, 0.5, 0.667], ["O", "1b", 0.2449, 0.5, 0.3442]]}}, "notes_on_the_results": {"notes": ["Through its 6 O, Cr shares edges with 2 Cr and 4 Sn. Through its 6 O, Sn shares edges with 4 Cr and 2 Sn. That count leaves out K.", "Occupations of the d shells' natural orbitals, out of 1 for each spin, with U = 1 eV on Cr: Cr, majority 0.98 × 3, 0.32, 0.31 and minority 0.23 × 2, 0.08 × 2, 0.07."]}, "run_times": {"relaxation_and_ground_state": ["r²SCAN+U single point, 16 runs: from 6 s (7 atoms, 96 k-points, spin-polarised, light settings) to 52 s (7 atoms, 360 k-points, spin-polarised) on 4 vCPUs, summing to 3.9 min.", "r²SCAN+U single point, 3 runs (spin-polarised): from 9 s (28 atoms, 30 k-points, light settings) to 20 s (14 atoms, 180 k-points) on 16 vCPUs, summing to 43 s.", "r²SCAN+U relaxation (7 atoms, 96 k-points, spin-polarised, 5 steps): 16 s on 4 vCPUs (AMD EPYC 9R45).", "r²SCAN+U single point with band energies, 2 runs (14 atoms, 180 k-points, spin-polarised): 27 s (bands at 32 k-points) and 59 s (bands at 115 k-points) on 16 vCPUs (Intel Xeon).", "r²SCAN+U single point with band energies (14 atoms, 30 k-points, bands at 14 k-points, spin-polarised): 11 s on 4 vCPUs (AMD EPYC).", "r²SCAN+U+SOC single point with band energies (14 atoms, 30 k-points, bands at 14 k-points): 23 s on 16 vCPUs (Intel Xeon).", "Together these used 58 vCPU-minutes."]}}